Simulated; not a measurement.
{"film": "amorphous In–Ga–Zn oxide (In:Ga:Zn = 2:3:1)", "defect": "one added H", "series": "Added H atoms in amorphous In–Ga–Zn oxide (In:Ga:Zn = 2:3:1), from site to site", "method": "Plane-wave PAW DFT in our DFT code, at the one k-point (¼, ¼, ¼) and at the film's own fixed lattice. r²SCAN found the structures, with the middle of a smooth cutoff at 330 eV in the searches and then at 540 eV. HSE06, DD-PBE0 and HISS are single points at those structures, at 510 eV. DD-PBE0 has 1/ε∞ = 0.282 of exact exchange, by the film's calculated ε∞, and HISS is a double range-separated hybrid. An even number of electrons was relaxed without spin, and then tested for a lower magnetic state in r²SCAN, but in the hybrids only at saddles with a narrow gap. \"HSE06, relaxed\" is no single point, but has each structure converged again in HSE06. At each charge DFT relaxed starting structures about the site, and for a full shell that stayed there a learned potential proposed more. The lowest form at the site was taken, which needn't be the lowest in the cell. Where hops were searched, it then settled, step by step, into any lower minimum that it reaches with its electrons kept, either over less than 0.2 eV or, if that minimum is no hop away, by a way no higher than its lowest hop. Values are for the settled form unless they say otherwise. H was searched throughout one sphere, of radius 3.5 Å about an O, so its forms lie at different places. At +1 it's a hydroxyl. At −1 it was searched as H⁻ on metal, and separately as a hydroxyl beside two electrons that metals trap within 4.2 Å of the H, and a level takes the lower of those in each method unless it says otherwise. That second search mostly began by drawing two metals together as the O between them made way. It had no learned potential, hops or settling, so how fast its form arises is unknown, and charge 0 wasn't started from it. A hop moves an O or H by over 1.5 Å to another site, or changes what an H is bonded to. It keeps any trapped electrons at every minimum and saddle on its way, and in r²SCAN has a barrier back of at least 0.15 eV. Its barrier is r²SCAN's highest saddle over the start, with no zero-point energy or correction for images. Where it has several, those within 0.1 eV of that one were tested too, and some lower ones, as where its prefactor is large. Its rate adds the waiting time over any of them that lengthens the wait by a quarter or more in some method. An untested one may still be the slowest. A rate is along that one way, and counts no time in any minimum but the start. A hop's end may fall further. A single hop may be undone, so these aren't the activation energies of diffusion. Climbing-image nudged elastic bands (NEBs) ran towards the likeliest neighbouring minima. A saddle was sought at each hump, and any that converged was relaxed down both sides, until saddles, or NEBs with no hump, joined the two ends, or a few rounds had run. The lowest hops found are given, with each sort of end in turn. Rates are from harmonic transition-state theory with quantum modes and no thermal expansion, times Skodje and Truhlar's tunnelling factor for a parabolic barrier. A prefactor is one saddle's rate divided by exp(−barrier/kT), so it includes the zero-point energy, which the barrier leaves out. Every method's rate has r²SCAN's prefactor, in which any other mode within 15 cm⁻¹ of zero counts as 15. The modes are the whole cell's, at the lower cutoff. Structures and charges are r²SCAN's. In, Ga and Zn count as bonded to O within 2.65, 2.35 and 2.5 Å, and to H within 2.45, 2.2 and 2.25. A bond to O is broken or made if it passes that by 0.15 Å on both sides. Coordinates are in Å from the O, the vacant site, the H or the middle of two H.", "film's_making": "The film is modelled by 8 cubic, periodic and stoichiometric cells of 174 atoms, with no surface and no hydrogen of their own. A learned potential cooled each from a melt, at 10 K/ps from 1,900 to 700 K, at no pressure. r²SCAN relaxed the cells to zero pressure, though a cube keeps a shear stress of about 1 GPa, and aged them: it put a vacancy (neutral, and +2) or a proton at each O, or a hydride beside each metal atom, relaxed, undid that and relaxed again, and kept any form that was over 0.04 eV lower with no O–O or metal–metal bond. A wider search can still find lower ones. A sputtered or ALD film isn't made so, and its structure may differ.", "known_errors": "At 34 sites r²SCAN's search was repeated with twice the effort and another seed. Of their 50 lowest barriers, 37 stayed within 0.05 eV. The rest moved by a median of 24%, and three several-fold, mostly as the defect began in another form. At the full cutoff and with opposite finite differences, 12 hops' r²SCAN prefactors moved by 0.08 of a decade (root mean square; 20%), but the harmonic approximation itself wasn't tested. Converged again in cells eight times as large, in r²SCAN at the lower cutoff, 61 barriers moved by 0.10 eV (root mean square; 12% of their mean), and most where the defect rearranges the film widely. Nine more had saddles whose filled level lay over r²SCAN's conduction edge or within 0.3 eV of it, and at least four of those ionised. Even with their electrons kept at the defect, the nine fell by 25% on average (17% in HSE06 at those structures), and two by over 75%. At the same structures, 31 r²SCAN barriers differed in VASP by 0.05 eV (root mean square; 6%). Against the RPA at the same structures, 36 barriers of defects with H were on average 12% lower in r²SCAN, and 7 to 8% in HSE06 and DD-PBE0, while HISS's scattered by 12%. For 24 of bare vacancies, the root mean square difference was 5% in HSE06 and DD-PBE0, 10% in r²SCAN and 14% in HISS. ", "lab_check": "We found no measurement of single hops in a film, or of H⁻'s, so only H⁺'s long-range diffusion was tested. For H⁺ in crystalline In₂O₃, HSE06's diffusivity at 450 °C was 6 times the measured one, within our bar of 30 times, but its activation energy was 44% (0.21 eV) too high, which misses our bar of 25%. In amorphous InGaZnO₄, HSE06's diffusivity (a geometric mean of eight cells) was off from four measured ones by a factor of 12 (from the logarithms' root mean square), within the bar of 30, being about 12 times too low at 100 °C and 19 times too high at 400. Its activation energy was 54% (0.44 eV) over the slope through those four, which misses the bar of 25%, and the other methods' were 46 to 68% over. The search was widened after the first comparison, in which HSE06 had a factor of 14 and 61%. The four are from one study, by way of a later paper's figure, of films rich in H whose ratio we took to be 1:1:1, and don't lie on one line: deuterium's slope up to 200 °C is 0.89 eV, and H's from 300 °C is 1.29. In crystalline ZnO, where we set no bar as measured slopes disagree, HSE06's diffusivity at 300 °C was about 85 times two measured ones, which traps may lower. Models of films' anneals and transistors' drift that were built on like calculations have missed their tests against measurements.", "cell": {"atoms": "In24 Ga36 Zn12 O102", "side_Å": 12.95, "film's_density_g/cm³": 5.81}, "site": "cell 5, site 122, an O that was chosen at random, apart from its cell's others", "charges": [{"charge": "+1", "start": {"hydrogen_is": "a hydroxyl", "hydrogen": [{"nearest_O_Å": 0.983, "next_O_Å": 1.67, "between_those_O_Å": 2.65, "nearest_O's_metals": "Ga at 1.90 Å (5 O), In at 2.09 Å (6 O)", "Bader_charge_e": 0.63}]}, "search": "15 relaxations at neighbouring places, 35 NEBs and 30 saddles", "hops": [{"hop": "the proton moves to another O", "saddles_on_the_way": 2, "at_the_highest": "H turns on its O", "H_moves_Å": [2.99], "film's_change": {"furthest_move": "O by 0.84 Å", "move_over_0.5_Å": "1 O", "bonds_made": "1 Zn–O"}, "saddle": {"its_unstable_mode_moves_most": "H", "hydrogen": [{"nearest_O_Å": 0.983, "next_O_Å": 1.95, "between_those_O_Å": 2.83, "nearest_O's_metals": "Ga at 1.92 Å (5 O), In at 2.15 Å (6 O)", "Bader_charge_e": 0.57}], "atoms_within_3.5_Å_of_the_moving_H_xyz": "H 0.00 0.00 0.00; O 0.45 0.70 -0.51; O -1.57 -0.55 1.03; Ga -1.14 1.48 -1.25; O 1.33 -1.81 -0.43; In 1.01 1.68 1.32; Zn -0.24 -1.54 -1.77; O 0.81 -0.22 2.26; Ga 0.99 -1.86 1.39; O -1.10 2.45 0.57; O -1.24 0.08 -2.55; Ga -2.35 1.15 1.20; O -2.95 1.06 -0.63; O -1.96 -2.27 -1.23; Zn -2.01 -2.60 0.75; Ga 2.97 -1.32 -1.11; In -1.35 -0.79 3.12; O -0.28 -3.16 1.46", "imaginary_wavenumber_cm⁻¹": 159}, "end": {"hydrogen_is": "a hydroxyl", "hydrogen": [{"nearest_O_Å": 1.004, "next_O_Å": 1.64, "between_those_O_Å": 2.62, "nearest_O's_metals": "Ga at 1.94 Å (5 O), In at 2.16 Å (6 O), Zn at 2.28 Å (5 O)", "Bader_charge_e": 0.6}]}, "end_over_the_start_eV": {"r²SCAN": 0.45, "HSE06": 0.49, "DD-PBE0": 0.5, "HISS": 0.54, "HSE06, relaxed": 0.49}, "barrier_eV": {"r²SCAN": 0.6, "HSE06": 0.63, "DD-PBE0": 0.64, "HISS": 0.69, "HSE06, relaxed": 0.63}, "barrier's_range_across_methods": {"eV": 0.08, "percent_of_their_mean": 13}, "zero-point_change_eV": 0.0, "rates": {"100 °C": {"prefactor_THz": 2.9, "log10_of_the_rate_per_second": {"r²SCAN": 4.3, "HSE06": 4.0, "DD-PBE0": 3.9, "HISS": 3.2, "HSE06, relaxed": 4.0}, "range_in_decades": 1.1, "H's_rate_over_D's": 1.0}, "250 °C": {"prefactor_THz": 3.0, "log10_of_the_rate_per_second": {"r²SCAN": 6.7, "HSE06": 6.4, "DD-PBE0": 6.4, "HISS": 5.9, "HSE06, relaxed": 6.4}, "range_in_decades": 0.8, "H's_rate_over_D's": 1.0}, "400 °C": {"prefactor_THz": 3.1, "log10_of_the_rate_per_second": {"r²SCAN": 8.0, "HSE06": 7.8, "DD-PBE0": 7.7, "HISS": 7.4, "HSE06, relaxed": 7.8}, "range_in_decades": 0.6, "H's_rate_over_D's": 1.0}}}, {"hop": "the proton moves to another O", "saddles_on_the_way": 1, "H_moves_Å": [2.81], "film's_change": {"furthest_move": "O by 0.69 Å", "move_over_0.5_Å": "2 O", "bonds_made": "1 Ga–O and 2 Zn–O"}, "saddle": {"its_unstable_mode_moves_most": "H", "hydrogen": [{"nearest_O_Å": 1.198, "next_O_Å": 1.23, "between_those_O_Å": 2.38, "nearest_O's_metals": "Ga at 1.94 Å (4 O), Zn at 2.08 Å (4 O), Zn at 2.16 Å (5 O)", "Bader_charge_e": 0.61}], "atoms_within_3.5_Å_of_the_moving_H_xyz": "H 0.00 0.00 0.00; O -0.68 -0.45 -0.88; O 0.26 0.48 1.10; Ga -1.40 1.21 0.85; Zn -0.38 -2.22 0.16; Zn 1.06 -0.81 -2.09; O 2.40 -0.63 -0.57; O -1.32 2.23 -0.65; O 0.71 1.28 -2.55; Ga -2.09 0.13 -2.08; O 1.15 -2.31 1.46; Ga 0.34 2.68 -1.38; O 0.64 -2.70 -1.47; O 1.89 2.54 -0.38; Ga 2.99 1.11 -0.72; In 0.78 1.04 3.06; O -3.12 0.50 1.25; Ga 2.78 -1.92 0.71", "imaginary_wavenumber_cm⁻¹": 979}, "end": {"hydrogen_is": "a hydroxyl", "hydrogen": [{"nearest_O_Å": 0.985, "next_O_Å": 1.81, "between_those_O_Å": 2.79, "nearest_O's_metals": "Ga at 1.95 Å (4 O), Ga at 2.05 Å (5 O), Zn at 2.43 Å (5 O)", "Bader_charge_e": 0.6}]}, "end_over_the_start_eV": {"r²SCAN": 0.67, "HSE06": 0.74, "DD-PBE0": 0.76, "HISS": 0.88, "HSE06, relaxed": 0.73}, "barrier_eV": {"r²SCAN": 1.54, "HSE06": 1.6, "DD-PBE0": 1.63, "HISS": 1.77, "HSE06, relaxed": 1.6}, "barrier's_range_across_methods": {"eV": 0.24, "percent_of_their_mean": 15}, "zero-point_change_eV": -0.15, "rates": {"100 °C": {"prefactor_THz": 1300.0, "log10_of_the_rate_per_second": {"r²SCAN": -5.6, "HSE06": -6.5, "DD-PBE0": -6.9, "HISS": -8.8, "HSE06, relaxed": -6.5}, "range_in_decades": 3.2, "H's_rate_over_D's": 5.0}, "250 °C": {"prefactor_THz": 330.0, "log10_of_the_rate_per_second": {"r²SCAN": -0.3, "HSE06": -0.9, "DD-PBE0": -1.2, "HISS": -2.6, "HSE06, relaxed": -0.9}, "range_in_decades": 2.3, "H's_rate_over_D's": 3.0}, "400 °C": {"prefactor_THz": 170.0, "log10_of_the_rate_per_second": {"r²SCAN": 2.7, "HSE06": 2.2, "DD-PBE0": 2.0, "HISS": 1.0, "HSE06, relaxed": 2.3}, "range_in_decades": 1.8, "H's_rate_over_D's": 2.4}}}, {"hop": "the proton moves to another O", "saddles_on_the_way": 2, "H_moves_Å": [5.71], "film's_change": {"furthest_move": "O by 1.88 Å", "move_over_0.5_Å": "3 O", "bonds_broken": "1 In–O, 1 Ga–O and 1 Zn–O", "bonds_made": "2 In–O, 2 Ga–O and 2 Zn–O"}, "saddle": {"its_unstable_mode_moves_most": "H", "hydrogen": [{"nearest_O_Å": 1.095, "next_O_Å": 1.34, "between_those_O_Å": 2.41, "nearest_O's_metals": "Ga at 1.86 Å (4 O), In at 2.06 Å (5 O)", "Bader_charge_e": 0.59}], "atoms_within_3.5_Å_of_the_moving_H_xyz": "H 0.00 0.00 0.00; O 0.70 -0.71 -0.46; O -1.10 0.53 0.55; Ga -0.74 -0.89 -1.63; In 1.65 -0.64 1.36; Ga -1.90 -1.05 1.08; O 1.69 1.57 0.94; In -0.40 2.45 0.74; O -0.63 0.65 -2.58; O -2.41 -1.27 -0.82; O 0.54 2.84 -1.21; O -1.16 -2.76 1.00; O -1.27 -0.79 3.01", "imaginary_wavenumber_cm⁻¹": 136}, "end": {"hydrogen_is": "a hydroxyl", "hydrogen": [{"nearest_O_Å": 0.984, "next_O_Å": 1.73, "between_those_O_Å": 2.67, "nearest_O's_metals": "Ga at 1.96 Å (6 O), In at 2.26 Å (6 O), In at 2.50 Å (6 O)", "Bader_charge_e": 0.6}]}, "end_over_the_start_eV": {"r²SCAN": 0.49, "HSE06": 0.58, "DD-PBE0": 0.6, "HISS": 0.74, "HSE06, relaxed": 0.57}, "barrier_eV": {"r²SCAN": 1.56, "HSE06": 1.54, "DD-PBE0": 1.56, "HISS": 1.6, "HSE06, relaxed": 1.55}, "barrier's_range_across_methods": {"eV": 0.06, "percent_of_their_mean": 4}, "zero-point_change_eV": -0.08, "other_saddles_that_slow_it": [{"over_r²SCAN's_highest_eV": {"r²SCAN": -0.07, "HSE06": -0.03, "DD-PBE0": -0.03, "HISS": 0.01}, "imaginary_wavenumber_cm⁻¹": 201, "zero-point_change_eV": -0.03, "prefactor_THz": {"100 °C": 5.6, "250 °C": 5.8, "400 °C": 6.0}}], "rates": {"100 °C": {"prefactor_THz": 91.0, "log10_of_the_rate_per_second": {"r²SCAN": -7.5, "HSE06": -7.7, "DD-PBE0": -7.9, "HISS": -9.1, "HSE06, relaxed": -7.8}, "range_in_decades": 1.6, "H's_rate_over_D's": 1.4}, "250 °C": {"prefactor_THz": 50.0, "log10_of_the_rate_per_second": {"r²SCAN": -1.8, "HSE06": -1.9, "DD-PBE0": -2.0, "HISS": -2.8, "HSE06, relaxed": -1.9}, "range_in_decades": 1.1, "H's_rate_over_D's": 1.3}, "400 °C": {"prefactor_THz": 36.0, "log10_of_the_rate_per_second": {"r²SCAN": 1.4, "HSE06": 1.3, "DD-PBE0": 1.3, "HISS": 0.6, "HSE06, relaxed": 1.3}, "range_in_decades": 0.8, "H's_rate_over_D's": 1.3}}, "notes": ["Its rates, and H's over D's (in r²SCAN), count the other saddle given too, while the barrier and the prefactor beside them are those of r²SCAN's highest alone. A height over it is from single points at both saddles, as the search left them, with spin tested only at a narrow gap. Relaxed HSE06 takes HSE06's."]}]}, {"charge": "−1", "start": {"hydrogen_is": "H on metal", "hydrogen": [{"nearest_O_Å": 2.247, "its_metals": "Ga at 1.56 Å (3 O)", "Bader_charge_e": -0.43}]}, "search": "22 relaxations at neighbouring places, 14 NEBs and 22 saddles", "ionising": "It can give electrons to the conduction band, as it becomes a hydroxyl. In r²SCAN the lowest such way found has its top 1.02 eV over the start. That is only an upper bound, and has no rate, since the band lies well over its true edge at this k-point.", "hops": [{"hop": "H moves among the metals", "saddles_on_the_way": 2, "H_moves_Å": [3.59], "film's_change": {"furthest_move": "Ga by 0.74 Å", "move_over_0.5_Å": "1 Ga, 1 In and 1 O", "bonds_broken": "1 In–O", "bonds_made": "1 Ga–O"}, "saddle": {"its_unstable_mode_moves_most": "H", "hydrogen": [{"nearest_O_Å": 2.28, "its_metals": "In at 1.92 Å (6 O), Ga at 2.16 Å (4 O), Ga at 2.17 Å (4 O)", "Bader_charge_e": -0.48}], "atoms_within_3.5_Å_of_the_moving_H_xyz": "H 0.00 0.00 0.00; In -1.36 0.76 1.13; Ga 0.53 -1.91 -0.86; Ga 2.07 0.31 0.58; O 0.92 0.90 1.88; O -2.37 -0.29 -0.46; O 0.27 -0.76 -2.30; O 1.99 -1.58 0.21; Ga 0.91 0.98 -2.31; O 2.22 1.23 -1.04; O -1.02 -2.67 -0.21; O -0.33 2.36 -2.06; O -1.83 -0.95 2.41; Ga -1.45 -2.56 1.55; O -1.15 2.99 1.06", "imaginary_wavenumber_cm⁻¹": 110}, "end": {"hydrogen_is": "H on metal", "hydrogen": [{"nearest_O_Å": 2.479, "its_metals": "In at 1.90 Å (4 O), In at 1.93 Å (6 O)", "Bader_charge_e": -0.45}]}, "end_over_the_start_eV": {"r²SCAN": 0.19, "HSE06": 0.15, "DD-PBE0": 0.14, "HISS": 0.12, "HSE06, relaxed": 0.15}, "barrier_eV": {"r²SCAN": 0.58, "HSE06": 0.59, "DD-PBE0": 0.6, "HISS": 0.67, "HSE06, relaxed": 0.59}, "barrier's_range_across_methods": {"eV": 0.09, "percent_of_their_mean": 16}, "zero-point_change_eV": -0.06, "rates": {"100 °C": {"prefactor_THz": 19.0, "log10_of_the_rate_per_second": {"r²SCAN": 5.5, "HSE06": 5.4, "DD-PBE0": 5.2, "HISS": 4.2, "HSE06, relaxed": 5.3}, "range_in_decades": 1.3, "H's_rate_over_D's": 1.6}, "250 °C": {"prefactor_THz": 13.0, "log10_of_the_rate_per_second": {"r²SCAN": 7.6, "HSE06": 7.5, "DD-PBE0": 7.4, "HISS": 6.6, "HSE06, relaxed": 7.4}, "range_in_decades": 0.9, "H's_rate_over_D's": 1.4}, "400 °C": {"prefactor_THz": 11.0, "log10_of_the_rate_per_second": {"r²SCAN": 8.7, "HSE06": 8.6, "DD-PBE0": 8.6, "HISS": 8.0, "HSE06, relaxed": 8.6}, "range_in_decades": 0.7, "H's_rate_over_D's": 1.3}}}, {"hop": "H moves among the metals", "saddles_on_the_way": 1, "H_moves_Å": [3.47], "film's_change": {"furthest_move": "Ga by 0.84 Å", "move_over_0.5_Å": "1 Ga", "bonds_broken": "1 Zn–O", "bonds_made": "2 Ga–O"}, "saddle": {"its_unstable_mode_moves_most": "H", "hydrogen": [{"nearest_O_Å": 2.314, "its_metals": "Ga at 1.73 Å (3 O), Zn at 1.95 Å (4 O)", "Bader_charge_e": -0.45}], "atoms_within_3.5_Å_of_the_moving_H_xyz": "H 0.00 0.00 0.00; Ga -0.47 0.81 1.46; Zn 1.50 -1.13 0.52; O 1.30 0.56 1.83; O 0.53 1.67 -1.70; O -2.07 -0.06 1.38; O 0.62 -2.45 -0.77; Ga -0.95 1.06 -2.54; O -2.51 0.51 -1.76; Ga -3.08 0.53 -0.02; Ga 0.81 -1.81 -2.46; O -0.41 -0.64 -3.20; O 2.27 -0.64 -2.30; Ga 2.43 1.33 -1.82; O -2.01 -2.64 0.66; Ga -1.80 -1.73 2.30; O -0.94 2.40 2.32; O 1.69 -1.99 2.31", "imaginary_wavenumber_cm⁻¹": 198}, "end": {"hydrogen_is": "H on metal", "hydrogen": [{"nearest_O_Å": 2.34, "its_metals": "Ga at 1.62 Å (5 O), Zn at 1.68 Å (4 O)", "Bader_charge_e": -0.43}]}, "end_over_the_start_eV": {"r²SCAN": -0.62, "HSE06": -0.64, "DD-PBE0": -0.64, "HISS": -0.65, "HSE06, relaxed": -0.64}, "barrier_eV": {"r²SCAN": 0.97, "HSE06": 1.02, "DD-PBE0": 1.05, "HISS": 1.21, "HSE06, relaxed": 1.03}, "barrier's_range_across_methods": {"eV": 0.25, "percent_of_their_mean": 23}, "zero-point_change_eV": -0.08, "rates": {"100 °C": {"prefactor_THz": 39.0, "log10_of_the_rate_per_second": {"r²SCAN": 0.5, "HSE06": -0.2, "DD-PBE0": -0.6, "HISS": -2.8, "HSE06, relaxed": -0.3}, "range_in_decades": 3.3, "H's_rate_over_D's": 1.6}, "250 °C": {"prefactor_THz": 24.0, "log10_of_the_rate_per_second": {"r²SCAN": 4.1, "HSE06": 3.5, "DD-PBE0": 3.2, "HISS": 1.7, "HSE06, relaxed": 3.5}, "range_in_decades": 2.4, "H's_rate_over_D's": 1.4}, "400 °C": {"prefactor_THz": 19.0, "log10_of_the_rate_per_second": {"r²SCAN": 6.0, "HSE06": 5.6, "DD-PBE0": 5.4, "HISS": 4.2, "HSE06, relaxed": 5.6}, "range_in_decades": 1.8, "H's_rate_over_D's": 1.3}}}]}], "note_on_the_runs": "A run of rough relaxations has up to four, with the time of all and the steps of the longest.", "run_times": ["rough r²SCAN relaxations of a search, in our DFT code, 10 runs (175 atoms): 267 to 2,920 s each on 4 vCPUs (AMD EPYC, Intel Xeon).", "rough r²SCAN bands, with their saddles and descents, in our DFT code, 49 runs (175 atoms): 156 to 4,614 s each on 4 vCPUs (AMD EPYC, Intel Xeon).", "r²SCAN saddle search and single point, in our DFT code, 6 runs (175 atoms): 215 to 838 s each on 8 vCPUs (AMD EPYC, Intel Xeon).", "single points in HSE06, DD-PBE0, HISS, with the search for lower states, in our DFT code, 10 runs (175 atoms): 43 to 87 s each on one H100.", "HSE06 saddle search and single point, in our DFT code, 5 runs (175 atoms): 32 to 76 s each on one H100.", "r²SCAN relaxation and single point, in our DFT code, 5 runs (175 atoms): 171 to 253 s each on 8 vCPUs (AMD EPYC, Intel Xeon).", "HSE06 relaxation and single point, in our DFT code, 5 runs (175 atoms): 25 to 46 s each on one H100.", "the whole cell's rough r²SCAN force constants, by finite differences, in our DFT code, 9 runs (175 atoms): 197 to 252 s each on one H100.", "single points in r²SCAN, HSE06, DD-PBE0, HISS, with the search for lower states, in our DFT code, 4 runs (175 atoms): 44 to 72 s each on one H100."]}